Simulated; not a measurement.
{"formula": "Sn2S3", "space_group": "P2_1/m", "property": "lattice thermal conductivity", "of": {"temperature_K": 300}, "method": {"name": "the phonons' Boltzmann equation with three-phonon, four-phonon and isotope scattering, and wave-like tunnelling between branches, on forces from r²SCAN+rVV10", "program": "The DFT code, phono3py 4.13 and FourPhonon 1.3, with our own scripts for the force constants", "known_error": "In our test of r²SCAN+rVV10 near 300 K on 14 crystals of layers or chains, and none of molecules, it was typically a factor of 1.4 from the measured value, and mostly too high."}, "notes": ["The conductivity is a mean over directions, for the perfect lattice as it is at 0 K, whether or not that survives to this temperature.", "The force constants were fitted to the forces in 142 randomly displaced supercells, with Born charges found by perturbation theory with r²SCAN.", "Across weak bonds the value is the least sure: in three layered crystals, other random supercells moved it by 11 to 24%, and the ratio of the best direction to the worst by up to 37%.", "The strongest bonds set the cubic forces' share, which says little of a loosely held atom.", "The carriers' medians are weighted by the heat that each mode carries, and that of the free path needn't be the product of the other two. These medians follow whichever modes still carry the heat, so more scattering can raise them.", "The carriers' speed along a direction is only its part that way, and the figures that name no direction are of the mean.", "Branches are counted from the lowest at each wavevector.", "The phonons' mesh has 1,071 wavevectors, and a listed mode's share of the heat is that of all its equivalent wavevectors together. The modes nearest Γ also stand for the longer waves that the mesh misses, so their shares, and those of the lowest frequencies, depend on the mesh.", "Tunnelling between branches is in the conductivity, and is left out of the shares of the heat and of the medians.", "An element's sites are numbered in the order in which the structure lists them.", "Wavevectors q are in the reciprocal axes of the conventional cell.", "The values leave out spin–orbit coupling."], "caution": "The crystal's structure or ground state is in some doubt; see the notes after the results.", "structure": {"cell": {"a": 7.651, "b": 3.755, "c": 8.511, "beta": 98.19}, "sites": [["Sn", "2e", 0.1163, 0.25, 0.3408], ["Sn", "2e", 0.6715, 0.25, 0.1319], ["S", "2e", 0.1152, 0.25, 0.8987], ["S", "2e", 0.5564, 0.25, 0.8297], ["S", "2e", 0.7972, 0.25, 0.4401]], "relaxed_in": "r²SCAN+rVV10", "starting_structure": "a calculated one from the Alexandria database"}, "values": {"conductivity_W_per_m_K": 2.4, "conductivity_by_axis_W_per_m_K": {"a": 1.2, "b": 4.2, "c": 1.7}, "principal_conductivities_W_per_m_K": [1.0, 1.9, 4.2], "isotopically_pure_conductivity_W_per_m_K": 2.4, "conductivity_in_100_nm_grains_W_per_m_K": 1.7, "conductivity_by_axis_within_one_100_nm_grain_W_per_m_K": {"a": 0.77, "b": 3.3, "c": 0.99}, "frequency_below_which_heat_is_carried_in_100_nm_grains_cm-1": {"50%": 46, "90%": 136}, "percent_of_heat_by_the_lowest_three_branches_in_100_nm_grains": 56, "lattice_thermal_diffusivity_mm2_per_s": 1.5, "isochoric_heat_capacity_MJ_per_m3_K": 1.59, "heat_carriers": {"median_free_path_nm": 23, "median_speed_km_per_s": 2.0, "median_lifetime_ps": 12, "percent_of_heat_capacity_that_carries_half_the_heat": 1.3}, "heat_carriers_along_the_best_direction": {"median_speed_km_per_s": 1.7, "median_lifetime_ps": 7.6, "percent_of_heat_capacity_that_carries_half_the_heat": 1.8}, "heat_carriers_along_the_worst_direction": {"median_speed_km_per_s": 1.5, "median_lifetime_ps": 52, "percent_of_heat_capacity_that_carries_half_the_heat": 0.07}, "frequency_below_which_heat_is_carried_cm-1": {"50%": 33, "90%": 108}, "percent_of_heat_by_frequency_cm-1": {"0 to 20": 25, "20 to 40": 33, "40 to 60": 16, "60 to 80": 7, "80 to 100": 7, "100 to 120": 3, "120 to 140": 2, "140 to 160": 2, "over 160": 5}, "percent_of_heat_by_branch": {"1": 27, "2": 19, "3": 22, "4": 6, "5": 4, "6": 2, "7 to 30": 21}, "modes_that_carry_the_most_heat": [{"branch": 3, "at": "q = (0, 1/17, 0)", "equivalent_wavevectors": 2, "frequency_cm-1": 26, "speed_km_per_s": 4.8, "lifetime_ps": 39, "percent_of_heat": 2.5}, {"branch": 3, "at": "q = (1/9, 0, 0)", "equivalent_wavevectors": 2, "frequency_cm-1": 16, "speed_km_per_s": 4.2, "lifetime_ps": 58, "percent_of_heat": 2.5}, {"branch": 1, "at": "q = (0, 0, 1/7)", "equivalent_wavevectors": 2, "frequency_cm-1": 10, "speed_km_per_s": 2.3, "lifetime_ps": 150, "percent_of_heat": 2.4}, {"branch": 3, "at": "q = (1/9, 1/17, 0)", "equivalent_wavevectors": 4, "frequency_cm-1": 31, "speed_km_per_s": 4.3, "lifetime_ps": 25, "percent_of_heat": 2.1}, {"branch": 1, "at": "q = (1/9, 0, 0)", "equivalent_wavevectors": 2, "frequency_cm-1": 9, "speed_km_per_s": 2.4, "lifetime_ps": 140, "percent_of_heat": 1.9}, {"branch": 2, "at": "q = (0, 1/17, 0)", "equivalent_wavevectors": 2, "frequency_cm-1": 14, "speed_km_per_s": 2.6, "lifetime_ps": 95, "percent_of_heat": 1.8}, {"branch": 3, "at": "q = (0, 1/17, 1/7)", "equivalent_wavevectors": 4, "frequency_cm-1": 33, "speed_km_per_s": 3.9, "lifetime_ps": 21, "percent_of_heat": 1.6}, {"branch": 1, "at": "q = (1/9, 0, −1/7)", "equivalent_wavevectors": 2, "frequency_cm-1": 9, "speed_km_per_s": 2.3, "lifetime_ps": 110, "percent_of_heat": 1.5}], "heat_capacity_weighted_anharmonic_linewidth_percent_of_frequency": 3.1, "cubic_forces_at_classical_thermal_displacements_percent_of_harmonic": 18, "four_phonon_percent_of_heat_carrying_phonons_scattering": 9, "tunnelling_percent_of_conductivity": 7}, "ground_state": {"method": "r²SCAN+rVV10", "program": "dft", "energy_above_hull_meV_per_atom": 72, "magnetic_order": "none"}, "notes_on_the_results": {"notes": ["The direction of the lowest principal value lies 26° from a.", "The conductivity would be 10% higher without four-phonon scattering, and 2% lower in the relaxation-time approximation.", "Our own correction for the longest sound waves, which phono3py's mesh samples poorly, gives 11% of the conductivity.", "The grains' walls are taken to scatter every phonon. The conductivity in grains includes 0.18 W/(m K) of tunnelling, which was calculated again with the walls' scattering added to the modes' widths. The values by axis within one grain include tunnelling.", "Tunnelling isn't calculated again for the mean values without four-phonon scattering and with one isotope of each element, but is held at 0.18 W/(m K).", "By the fitted force constants, the lowest optical mode at Γ is 32 cm⁻¹, moving the atoms mostly along b, with 82% of its kinetic energy on Sn (53% on Sn1 and 29% on Sn2) and 18% on S; and the lowest mode of the waves that double the cell, at q = (1/2, 0, 1/2), is 18 cm⁻¹, with 73% of its kinetic energy on Sn (39% on Sn2 and 35% on Sn1) and 27% on S. Under 40 cm⁻¹ the fit can be off by tens of cm⁻¹, and can hide a weak instability. A mode can be low because its atoms are heavy, so these shares needn't show which atom is held most loosely.", "A separate calculation of its harmonic spectrum, by frozen waves, found no imaginary mode at its own wavevectors.", "The remaining notes are on the crystal's structure and ground state.", "The crystal lies 72 meV per atom above another structure of this formula, a measured one (COD 9011236) in space group Pnma.", "At its size, the gap in r²SCAN+rVV10 is typically 20 to 40% too narrow, by our tests, and can be under half the real one."]}, "run_times": {"this_property": ["Drawing of randomly displaced supercells: 1 s on 4 vCPUs (Intel Xeon).", "r²SCAN+rVV10 single point, 118 runs: from 7 s (40 atoms, 5 k-points) to 31 s (50 atoms, 18 k-points) on 16 vCPUs (AMD EPYC), summing to 23 min.", "r²SCAN+rVV10 single point, 28 runs (30 atoms, 2×2×2 k-mesh): 16 to 26 s each on 4 vCPUs (AMD EPYC), summing to 9.2 min.", "r²SCAN DFPT permittivity and Born charges with their ground state (10 atoms, 96 k-points, 490-point k-mesh for the density and further k-points of its own for the field's response): 3.5 min on 16 vCPUs (AMD EPYC).", "phono3py and FourPhonon, phonon Boltzmann transport with three-phonon scattering and randomly sampled four-phonon processes, after a fit of force constants to given forces (10 atoms, 1,071 three-phonon q-points): 5.9 min on 16 vCPUs (Intel Xeon).", "Together these used 9.4 vCPU-hours."]}}